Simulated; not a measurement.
{"formula": "LiCe2O2S2", "space_group": "C2/m", "property": "magnetic ground state among collinear orders", "method": {"name": "r²SCAN", "program": "dft", "known_error": "On compounds of Ce, Yb and the actinides in our tests, it told rightly whether a magnet has a net moment or is an antiferromagnet in 29 of 41, and gave moments to 30 of 43 that have no magnetic order. Its competing phases and elements may have used any of our builds. Put on one zero, their energies agreed within 0.13 meV per atom in nine of ten, but about one magnetic run in fifty ended in another state."}, "notes": ["The moments are spins alone, and a site's is that within a sphere whose radius is about 0.4 of its atom's shortest bond.", "The polarisation is averaged over about 0.1 eV.", "r²SCAN leaves the 4f electron of trivalent Ce at the Fermi level, which can make an insulator a metal. A partly filled 4f shell has several states in r²SCAN, and a calculation can end in one that is up to 0.1 eV per atom above the lowest.", "r²SCAN can give a metal moments that are too large, or that the real one lacks, and can choose the wrong order.", "The moment on Ce is the spin alone, without the orbital moment, which opposes the spin and is usually larger."], "caution": "Some of these results are doubtful; see the notes after them.", "structure": {"cell": {"a": 10.843, "b": 3.8, "c": 6.838, "beta": 121.52}, "sites": [["Li", "2a", 0, 0, 0], ["Ce", "4i", 0.192, 0, 0.7365], ["O", "4i", 0.1995, 0, 0.084], ["S", "4i", 0.4332, 0, 0.6641]], "relaxed_in": "r²SCAN", "starting_structure": "a calculated one from the Alexandria database"}, "values": {"magnetic_order": "ferromagnetic", "kind_of_order_is_decided_in_this_method": false, "net_moment_μB_per_formula_unit": 1.0, "magnetisation_T": 0.097, "site_moments_μB": {"Ce": 0.5, "S": -0.04}, "spin_polarisation_at_fermi_level_percent": 100, "whole_band_gap_of_the_insulating_spin_eV": 1.7, "list_of_orders": [{"order": "parallel spins", "energy_meV_per_magnetic_atom": 0}, {"order": "spins opposed in none of the Ce–Ce pairs at 3.67 Å, all at 4.46 Å, all at 5.69 Å and all at 5.74 Å", "energy_meV_per_magnetic_atom": 0.1}, {"order": "spins opposed in half of the Ce–Ce pairs at 3.67 Å, half at 4.46 Å, all at 5.69 Å and half at 5.74 Å", "energy_meV_per_magnetic_atom": 1.8}, {"order": "spins opposed in half of the Ce–Ce pairs at 3.67 Å, half at 4.46 Å, none at 5.69 Å and half at 5.74 Å", "energy_meV_per_magnetic_atom": 1.9}]}, "ground_state": {"method": "r²SCAN", "program": "dft", "energy_above_hull_meV_per_atom": 33}, "notes_on_the_results": {"notes": ["By their coarse meshes of k-points, the list's energies can be several meV off.", "The magnetic order is undecided, since the lowest states are too close to rank with confidence. One of them has opposed spins and no net moment, and the values are for another. The pairs that S bridges at over 140° are Ce–S–Ce at 5.74 Å (140°).", "This is the lowest state found from 14 collinear starts. The list's distances and energies, per Ce, are from rougher runs with fewer k-points, on the structure relaxed from parallel spins. With the full k-points, and relaxed only where that promised a gain, the best other state lies 0.1 meV per Ce higher. The list leaves out further states, from +2.4 up.", "It is a half-metal, with its gap in the minority spin."]}}